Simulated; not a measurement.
{"formula": "MnCo4Ga3", "space_group": "Pmmm", "property": "orbital make-up of the electronic states", "method": {"name": "r²SCAN, with Löwdin's projections of the states", "program": "our DFT code", "known_error": "In our tests on 61 crystals, our DFT code and VASP agreed within 0.05 eV on a centre and 1 point on a share nine times in ten, but another choice of orbitals often changes a share by 10 to 60% of itself, and typically moves a centre by 0.1 eV, or by 0.3 for an early metal's d and 0.7 for a metal's p."}, "notes": ["Our DFT code projects the states on free atoms' orbitals, made orthogonal by Löwdin's method, and our own script averages over energy, so counts and shares are approximate.", "A shell's centre is the mean energy of the middle 80% of its filled states, over all its element's atoms, and its marks are the means around their 10% and 90% points. Its count includes its share of the bonds, so a formally empty shell has one too.", "Energies are from the Fermi level, and states are counted down to −12 eV, or −17 for Ga 4s and Ga 4p. A shell may have gaps between its marks, so its centre is a mean and needn't be a level. Weight in a distant band can pull a mark far out, and the centre too.", "Densities of states are of both spins, and are converged to about 5%, except beside narrow peaks and in dips. Those at the Fermi level are averaged over about 0.1 eV, so beside a steep edge they take in its tail.", "The rest of the states lies in shells that aren't named, such as most elements' outer s, or in no orbital, as between the atoms. Most metals' empty p shells aren't projected on, so their neighbours' counts and shares take in part of that weight.", "The remaining notes are on the crystal's structure and ground state.", "r²SCAN puts the magnetic metals Cr, Fe and Co too low in energy beside many of their compounds, so one that has been made can seem unstable, most of all where that element is among its competing phases.", "r²SCAN can give a metal moments that are too large, or that the real one lacks, and can choose the wrong order."], "structure": {"cell": {"a": 2.946, "b": 3.997, "c": 7.98}, "sites": [["Mn", "1a", 0, 0, 0], ["Co", "1f", 0.5, 0.5, 0], ["Co", "1h", 0.5, 0.5, 0.5], ["Co", "2s", 0.5, 0, 0.255], ["Ga", "1c", 0, 0, 0.5], ["Ga", "2r", 0, 0.5, 0.2424]], "relaxed_in": "r²SCAN", "starting_structure": "a calculated one from the Alexandria database"}, "values": {"filled_shells": {"Mn 3d": {"electrons_per_atom": 5.7, "centre_eV": -2.38, "lower_mark_eV": -4.3, "upper_mark_eV": -0.8}, "Co 3d": {"electrons_per_atom": 8.0, "centre_eV": -1.84, "lower_mark_eV": -3.8, "upper_mark_eV": -0.6}, "Ga 4s": {"electrons_per_atom": 1.1, "centre_eV": -7.59, "lower_mark_eV": -10.4, "upper_mark_eV": -3.8}, "Ga 4p": {"electrons_per_atom": 2.5, "centre_eV": -4.31, "lower_mark_eV": -8.6, "upper_mark_eV": -1.5}}, "states_at_the_fermi_level_per_eV_per_atom": 0.35, "mean_states_per_eV_per_atom_in_ranges_from_the_fermi_level": {"−1.5 to 0 eV": 1.42, "−0.3 to 0 eV": 0.41, "0 to 0.3 eV": 0.36, "0 to 1.5 eV": 0.4}, "shares_at_the_fermi_level_percent": {"Co 3d": 64, "Ga 4p": 13, "Mn 3d": 12, "Ga 4s": 2, "the rest": 10}, "states_at_the_fermi_level_per_eV_per_atom_of_its_element": {"Mn 3d": 0.33, "Co 3d": 0.44, "Ga 4s": 0.015, "Ga 4p": 0.12}}, "ground_state": {"method": "r²SCAN", "program": "our DFT code", "energy_above_hull_meV_per_atom": 8, "magnetic_order": "ferrimagnetic"}, "notes_on_the_results": {"notes": ["Within 1.5 eV of the Fermi level the density of states, per eV and atom and averaged over about 0.1 eV, is highest (2.24) at −1.45 eV. It stays above half of that from −2.28 to −0.48 eV. Within 1.5 eV of the Fermi level it is lowest (0.27) at +0.75 eV.", "The remaining notes are on the crystal's structure and ground state.", "The crystal lies 8 meV per atom above another structure of this formula, one built by analogy with a form of NbCo₄Ga₃, in space group R-3m."]}, "run_times": {"this_property": ["Our DFT code, r²SCAN single point with density of states (8 atoms, 540 k-points, 3,366-point k-mesh for the density of states, spin-polarised): 43 s on 16 vCPUs (AMD EPYC)."]}}